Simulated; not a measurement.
{"formula": "TlGaSi3O8", "space_group": "P-1", "property": "relaxed structure and formation energy", "method": {"name": "r²SCAN", "program": "our DFT code", "known_error": "On oxides and halides in our tests, it missed measured formation enthalpies by 0.07 eV per atom and volumes by 1% on average. Its competing phases and elements may have used any of our builds. Put on one zero, their energies agreed within 0.13 meV per atom in nine of ten, but about one magnetic run in fifty ended in another state."}, "notes": ["A learned potential took the relaxation's first steps, and DFT finished it. No distortion of lower symmetry was looked for, except any that an order of spins or orbitals brings, so the crystal may be unstable against one.", "The values with spin–orbit coupling rest on a further run, with no atom moved. All the others leave it out. In our tests on six compounds, our DFT code and VASP differed by 0.01 eV per atom on average in the coupling's effect on the formation energy.", "The hull is built from a list of measured and predicted phases of these elements, in the same method. Most of those were relaxed by a learned potential and then loosely by DFT, which in a few left the potential's cell as it was.", "Without spin–orbit coupling, which lowers free atoms of Tl, Pb, Bi and Po, the cohesive energy is too high.", "A label such as Si1 counts that element's sites, in the structure's order.", "Our list of phases has no other structure of this formula, so none was compared.", "The gap in r²SCAN is typically 20 to 30% too narrow, by our tests.", "With spin–orbit coupling a gap in r²SCAN is usually too narrow, so it needn't be nearer the real one than the gap without."], "values": {"formation_energy_eV_per_atom": -2.618, "energy_above_hull_meV_per_atom": 0, "cohesive_energy_eV_per_atom": 5.82, "band_gap_eV": 4.89, "gap_is_direct": false, "least_direct_gap_eV": 5.1, "density_g_per_cm3": 4.25, "volume_Å3_per_atom": 14.62, "magnetic_order": "none", "formation_energy_with_spin_orbit_eV_per_atom": -2.603, "band_gap_with_spin_orbit_eV": 4.66, "least_direct_gap_with_spin_orbit_eV": 4.85, "dimensions_of_bonding": 3, "is_polar": false, "nearest_neighbours_Å": {"Si–O": 1.6, "Ga–O": 1.81, "Tl–O": 2.87}, "neighbours": {"Tl": "10 O at 2.87 to 3.52 Å [1 more O at 4.05 Å]", "Ga": "4 O (1 at 1.81, 2 at 1.82 and 1 at 1.83 Å) [GaO₄ tetrahedron, angles 104 to 116°]", "Si1, Si2 and Si3": "4 O at 1.60 to 1.64 Å [SiO₄ tetrahedron, angles 105 to 114°]", "O1": "1 Si at 1.60 Å, 1 Ga at 1.83 Å (Si–O–Ga 138°) and 2 Tl at 2.96 and 3.01 Å", "O2, O4 and O7": "1 Si at 1.60 to 1.61 Å, 1 Ga at 1.81 to 1.82 Å (Si–O–Ga 127 to 140°) and 1 Tl at 2.87 to 2.93 Å", "O3": "2 Si at 1.61 and 1.63 Å (149° apart)", "O5 and O8": "2 Si at 1.62 to 1.63 Å (132 to 149° apart) and 1 Tl at 3.24 to 3.43 Å", "O6": "2 Si at 1.62 and 1.64 Å (144° apart) and 2 Tl at 3.17 and 3.30 Å"}, "shortest_distances_of_other_pairs_Å": {"Si–Si": 2.97, "Ga–Si": 3.07, "Tl–Ga": 3.67, "Tl–Si": 3.67}, "lowest_mixture_of_other_formulas": [{"formula": "SiO2", "space_group": "P3_221", "share_of_atoms": 0.404, "formation_energy_eV_per_atom": -3.021, "structure_is_from": "the Materials Project"}, {"formula": "Tl4Si5O12", "space_group": "C2/c", "share_of_atoms": 0.404, "formation_energy_eV_per_atom": -2.42, "structure_is_from": "the Materials Project"}, {"formula": "Ga2O3", "space_group": "C2/m", "share_of_atoms": 0.192, "formation_energy_eV_per_atom": -2.087, "structure_is_from": "the Materials Project"}], "energy_above_that_mixture_meV_per_atom": -19}, "structure": {"cell": {"a": 7.313, "b": 7.746, "c": 8.091, "alpha": 110.57, "beta": 106.18, "gamma": 104.4}, "sites": [["Tl", "2i", 0.1585, 0.3011, 0.2767], ["Ga", "2i", 0.207, 0.8152, 0.2004], ["Si", "2i", 0.2395, 0.1952, 0.8173], ["Si", "2i", 0.3206, 0.6024, 0.8454], ["Si", "2i", 0.3466, 0.8356, 0.6044], ["O", "2i", 0.0331, 0.1415, 0.8546], ["O", "2i", 0.1833, 0.6459, 0.9656], ["O", "2i", 0.2395, 0.9968, 0.66], ["O", "2i", 0.2593, 0.7157, 0.3727], ["O", "2i", 0.2659, 0.3628, 0.7388], ["O", "2i", 0.2661, 0.6665, 0.673], ["O", "2i", 0.4066, 0.0605, 0.2901], ["O", "2i", 0.433, 0.2824, 0.0231]], "relaxed_in": "r²SCAN", "before_relaxation": {"source": "a guess, made by putting other elements into another crystal's structure, and relaxing or resizing it with learned potentials", "space_group": "P-1", "cell": {"a": 7.327, "b": 7.745, "c": 8.099, "alpha": 110.96, "beta": 105.45, "gamma": 103.83}, "sites": [["Tl", "2i", 0.1511, 0.3035, 0.2742], ["Ga", "2i", 0.2106, 0.8211, 0.2051], ["Si", "2i", 0.2402, 0.1964, 0.8216], ["Si", "2i", 0.329, 0.603, 0.847], ["Si", "2i", 0.3504, 0.8335, 0.6036], ["O", "2i", 0.0315, 0.1412, 0.8538], ["O", "2i", 0.1967, 0.6551, 0.9723], ["O", "2i", 0.2491, 0.9992, 0.67], ["O", "2i", 0.2546, 0.7155, 0.3728], ["O", "2i", 0.27, 0.363, 0.7421], ["O", "2i", 0.2749, 0.6653, 0.6739], ["O", "2i", 0.405, 0.0682, 0.3025], ["O", "2i", 0.4265, 0.2867, 0.0291]]}}, "notes_on_the_results": {"notes": ["Through its 10 O, Tl shares edges with 2 Tl, 2 Ga and 6 Si, and corners with 1 Ga and 3 Si. Through its 4 O, Ga shares edges with 2 Tl, and corners with 1 Tl and 4 Si. Through their 4 O, Si1 and Si2 each share edges with 2 Tl, and corners with 1 Tl, 1 Ga and 3 Si (Si–O–Si 132 to 149°). Through its 4 O, Si3 shares edges with 2 Tl, and corners with 1 Tl, 2 Ga and 2 Si (Si–O–Si 144 to 149°).", "The formation energy is relative to hcp Tl, α-Ga, diamond Si and O₂ molecules.", "No moments survive from a start with parallel spins.", "The band gap is indirect, from the zone-boundary point k = (0, 0.5, −0.5) to the zone-boundary point k = (0.5, 0, 0). The least direct gap lies at a point near k = (0.56, −0.29, 0). Here k is in the reciprocal axes of the conventional cell."]}, "run_times": {"relaxation_and_ground_state": ["The learned potential PET-MAD, first guess at the structure, which DFT may not use (26 atoms): 27 s on 4 vCPUs (AMD EPYC).", "Our DFT code, r²SCAN single point (26 atoms, 36 k-points, spin-polarised): 14 s on 16 vCPUs (Intel Xeon).", "Our DFT code, r²SCAN single point (26 atoms, 3×3×3 k-mesh): 8 s on 4 vCPUs (AMD EPYC).", "Our DFT code, r²SCAN relaxation, 2 runs (26 atoms): 10 s (120 k-points, 2 steps) and 22 s (36 k-points, 8 steps) on 16 vCPUs.", "Our DFT code, r²SCAN single point with band energies, 2 runs (26 atoms, 36 k-points): 9 s (bands at 59 k-points) and 19 s (bands at 125 k-points) on 16 vCPUs.", "Our DFT code, r²SCAN+SOC single point with band energies, 2 runs (26 atoms, 3×3×3 k-mesh): 34 s (with a search for the band edges over many further k-points) and 35 s (bands at 15 k-points) on 16 vCPUs (Intel Xeon).", "Together these used 40 vCPU-minutes."]}}